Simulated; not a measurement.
{"formula": "BaSr2Ni", "space_group": "Cmcm", "property": "plasma frequency and Fermi velocity", "method": {"name": "r²SCAN+rVV10", "program": "The DFT code and BoltzTraP2 26.3.1", "known_error": "In our tests on 28 metals, its plasma frequencies missed the measured ones by 13% in the median and were mostly too high, most of all in the magnets Fe and FeSn, at 1.7 and 2.6 times the measured."}, "notes": ["BoltzTraP2 interpolated the bands from 810 irreducible k-points. The sums over the Fermi surface are at 300 K, without spin–orbit coupling. The plasma frequency is Drude's, unscreened. All electrons are taken to have one mean free path λ, which isn't calculated. Correlations that make electrons heavier are left out."], "structure": {"cell": {"a": 4.179, "b": 14.273, "c": 10.612}, "sites": [["Ba", "4c", 0, 0.0958, 0.25], ["Sr", "8f", 0, 0.3509, 0.076], ["Ni", "4c", 0, 0.7435, 0.25]], "relaxed_in": "r²SCAN+rVV10", "starting_structure": "a calculated one from the Alexandria database"}, "values": {"plasma_frequency_eV": 1.76, "rms_fermi_velocity_1e5_m_per_s": 3.11, "resistivity_times_mean_free_path_1e-16_ohm_m2": 52.7, "lowest_plasma_frequency_eV": 1.68, "highest_plasma_frequency_eV": 1.91, "resistivity_times_mean_free_path_along_best_axis_1e-16_ohm_m2": 48.0, "resistivity_times_mean_free_path_along_worst_axis_1e-16_ohm_m2": 55.7}, "ground_state": {"method": "r²SCAN+rVV10", "program": "dft", "energy_above_hull_meV_per_atom": 115, "magnetic_order": "none"}, "notes_on_the_results": {"notes": ["The plasma frequency is 1.91 eV along b, 1.69 along c and 1.68 along a, with a root mean square of 1.76. On their own k-mesh, these sums have 0.49 states per eV and atom at the Fermi level.", "The resistivity times λ is 48.0 × 10⁻¹⁶ Ω m² along b, 55.1 along a and 55.7 along c, with a harmonic mean of 52.7."]}, "run_times": {"this_property": ["r²SCAN+rVV10 single point with band energies, 7 runs (8 atoms, 180 k-points): from 10 s to 31 s (both of those: bands at 320 k-points) on 16 vCPUs, summing to 2.0 min.", "BoltzTraP2, band interpolation and Boltzmann transport, 4 runs (8 atoms, 6 bands): from 2 s (66 irreducible k-points) to 4 s (810 irreducible k-points) on 4 vCPUs, summing to 11 s.", "Together these used 32 vCPU-minutes."]}}